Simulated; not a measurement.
{"formula": "La2ScGa2", "space_group": "C2/m", "property": "electric field gradients and quadrupole couplings", "method": {"name": "r²SCAN", "program": "dft", "known_error": "These runs use the DFT code's usual PAW data, as the ground state did."}, "notes": ["The gradients are for atoms at rest. Vzz is the tensor's principal value of largest size. A coupling is the size of eQVzz/h, for the isotope's tabulated quadrupole moment Q (Stone, IAEA, INDC(NDS)-0833, 2021). A site's number counts its element's sites in the structure's order.", "The gradients are those of the magnetic state, whose order, uneven filling of the orbitals or slight distortion can give a site a gradient or an asymmetry that the structure's symmetry forbids. Where it makes a site's atoms differ, the largest is given. An NQR line leaves out the hyperfine field of that order, which would split it.", "The remaining notes are on the crystal's structure and ground state.", "r²SCAN can give a metal moments that are too large, or that the real one lacks, and can choose the wrong order."], "caution": "Some of these results are doubtful; see the notes after them.", "structure": {"cell": {"a": 12.229, "b": 4.546, "c": 11.29, "beta": 119.15}, "sites": [["La", "4i", 0.0133, 0, 0.1832], ["La", "4i", 0.1852, 0, 0.5978], ["Sc", "4i", 0.2769, 0, 0.1259], ["Ga", "4i", 0.374, 0, 0.939], ["Ga", "4i", 0.496, 0, 0.6125]], "relaxed_in": "r²SCAN", "starting_structure": "a calculated one from the Alexandria database"}, "values": {"sites": {"La1": {"Vzz_1e21_V_per_m2": 14.9, "asymmetry": 0.35, "isotope": "139La", "quadrupole_coupling_size_MHz": 74.0, "highest_NQR_line_MHz": 15.7}, "La2": {"Vzz_1e21_V_per_m2": 3.68, "asymmetry": 0.69, "isotope": "139La", "quadrupole_coupling_size_MHz": 18.3, "highest_NQR_line_MHz": 3.73}, "Sc": {"Vzz_1e21_V_per_m2": -1.3, "asymmetry": 0.57, "isotope": "45Sc", "quadrupole_coupling_size_MHz": 6.89, "highest_NQR_line_MHz": 1.43}, "Ga1": {"Vzz_1e21_V_per_m2": 7.37, "asymmetry": 0.24, "Vzz_axis": "towards a neighbouring Ga", "isotope": "69Ga", "quadrupole_coupling_size_MHz": 30.5, "highest_NQR_line_MHz": 15.4}, "Ga2": {"Vzz_1e21_V_per_m2": 2.4, "asymmetry": 0.46, "Vzz_axis": "at 43° to its shortest bond (to Ga)", "isotope": "69Ga", "quadrupole_coupling_size_MHz": 9.93, "highest_NQR_line_MHz": 5.13}}}, "ground_state": {"method": "r²SCAN", "program": "dft", "energy_above_hull_meV_per_atom": 32, "magnetic_order": "ferromagnetic"}, "notes_on_the_results": {"notes": ["By Löwdin's projections in the DFT code, Ga1's p orbital along the axis of Vzz holds 0.79 electrons, and the two across it 0.94 each on average; Ga2's p orbital along the axis of Vzz holds 0.82 electrons, and the two across it 0.86 each on average. These counts move charge from anions to cations, so they compare only between sites with like neighbours, and to about 0.03 electron. In our tests an imbalance of under 0.2 electron followed the gradient poorly.", "At La1, La2 and Sc, a coarser mesh of k-points may change the gradient by up to a quarter, or by 0.04 × 10²¹ V/m² where it is small."]}, "run_times": {"this_property": ["r²SCAN single point with electric field gradients (10 atoms, 1,512 k-points, spin-polarised): 7.1 min on 16 vCPUs (Intel Xeon).", "r²SCAN single point with electric field gradients on a coarser k-mesh as a check (10 atoms, 800 k-points, spin-polarised): 2.2 min on 16 vCPUs (Intel Xeon).", "r²SCAN single point, 2 runs (10 atoms, 384 k-points, spin-polarised): 82 s to 3.4 min each on 16 vCPUs (AMD EPYC).", "Together these used 3.7 vCPU-hours."]}}